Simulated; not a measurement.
{"formula": "CsCrPuCl6", "space_group": "C2", "property": "relaxed structure and formation energy", "method": {"name": "r²SCAN+U (U = 1 eV on Cr and 1 eV on Pu)", "program": "dft", "known_error": "On 18 oxides and halides of Np and Pu in our tests, each left out of the fit of its elements' energies, it missed measured formation enthalpies by 0.04 eV per atom on average, but, partly against estimated enthalpies, it put some halides 0.05 to 0.27 too low."}, "notes": ["A learned potential took the relaxation's first steps, and DFT finished it. No distortion of lower symmetry was looked for, except any that an order of spins or orbitals brings, so the crystal may be unstable against one.", "The values with spin–orbit coupling rest on a further run, with no atom moved and the spins started along c. All the others leave it out.", "The hull is built from a list of measured and predicted phases of these elements, in the same method. Most of those were relaxed by a learned potential and then loosely by DFT, which in a few left the potential's cell as it was.", "The energies of the metals with a U, and of O₂, F₂ and Cl₂, each have a shift that is fitted to measured formation enthalpies.", "The density takes Pu's mass number as 244.", "A label such as Cl1 counts that element's sites, in the structure's order.", "The formation energy is relative to bcc Cs, Cr's fitted energy, Pu's fitted energy and Cl₂'s fitted energy.", "Our list of phases has no other structure of this formula, so none was compared.", "The moments on plutonium are the spins alone, without the orbital moment, which opposes the spin and is usually as large or larger. The real moments on plutonium, and their order, may be quite different, or they may vanish. With five 5f electrons plutonium's real moment is about 1 μB at most, and with six it is zero, so a larger spin here doesn't mean a larger real moment.", "Plutonium has no stable isotope, so this crystal is radioactive.", "Its gap is called direct or indirect in the zone of the magnetic cell, which is twice as large as the crystal's primitive cell and folds its bands.", "The formation energy isn't corrected for spin–orbit coupling.", "In our tests on five chlorides and bromides, the gap in r²SCAN with a U was up to 1.5 eV too narrow.", "r²SCAN+U can choose the wrong magnetic order, or give one to a crystal that really has none.", "With a U, an order of the d orbitals can distort a crystal far more than it really does."], "caution": "Some of these results are doubtful; see the notes after them.", "structure": {"cell": {"a": 7.068, "b": 11.573, "c": 7.786, "beta": 93.31}, "sites": [["Cs", "2a", 0, 0, 0], ["Cr", "2b", 0, 0.6829, 0.5], ["Pu", "2b", 0, 0.3405, 0.5], ["Cl", "4c", 0.1337, 0.5334, 0.6839], ["Cl", "4c", 0.1712, 0.8281, 0.6725], ["Cl", "4c", 0.1929, 0.2008, 0.7216]], "relaxed_in": "r²SCAN+U (U = 1 eV on Cr and 1 eV on Pu)", "before_relaxation": {"source": "a calculated one from the Alexandria database", "space_group": "P312", "cell": {"a": 6.87, "c": 7.749}, "sites": [["Cs", "1a", 0, 0, 0], ["Cr", "1d", "1/3", "2/3", 0.5], ["Pu", "1f", "2/3", "1/3", 0.5], ["Cl", "6l", 0.0283, 0.3853, 0.6883]]}}, "values": {"formation_energy_eV_per_atom": -2.048, "energy_above_hull_meV_per_atom": 37, "band_gap_eV": 1.43, "gap_is_direct": true, "least_direct_gap_eV": 1.43, "density_g_per_cm3": 3.35, "volume_Å3_per_atom": 35.32, "magnetic_order": "antiferromagnetic", "kind_of_order_is_decided_in_this_method": true, "net_moment_μB_per_formula_unit": 0.0, "band_gap_with_spin_orbit_eV": 1.61, "dimensions_of_bonding": 3, "is_polar": true, "nearest_neighbours_Å": {"Cr–Cl": 2.4, "Pu–Cl": 2.68, "Cs–Cl": 3.49}, "neighbours": {"Cs": "6 Cl (2 at 3.49, 2 at 3.50 and 2 at 3.51 Å) [CsCl₆ octahedron, angles 76 to 111°]", "Cr": "6 Cl (2 at 2.40, 2 at 2.43 and 2 at 2.86 Å) [CrCl₆ octahedron, uneven bonds, angles 85 to 97°]", "Pu": "6 Cl (2 at 2.68, 2 at 2.75 and 2 at 2.79 Å) [PuCl₆ octahedron, angles 74 to 106°]", "Cl1": "1 Cr at 2.40 Å, 1 Pu at 2.79 Å and 1 Cs at 3.49 Å", "Cl2": "1 Cr at 2.43 Å, 1 Pu at 2.75 Å and 1 Cs at 3.50 Å", "Cl3": "1 Pu at 2.68 Å, 1 Cr at 2.86 Å and 1 Cs at 3.51 Å"}, "shortest_distances_of_other_pairs_Å": {"Cr–Pu": 3.96}, "lowest_mixture_of_other_formulas": [{"formula": "CsCrCl3", "space_group": "C2/c", "share_of_atoms": 0.556, "formation_energy_eV_per_atom": -1.784, "structure_is_from": "the Materials Project"}, {"formula": "PuCl3", "space_group": "P6_3/m", "share_of_atoms": 0.444, "formation_energy_eV_per_atom": -2.461, "structure_is_from": "the Materials Project"}], "energy_above_that_mixture_meV_per_atom": 37}, "notes_on_the_results": {"notes": ["The crystal's relaxation began in space group P312 with 9 atoms in the primitive cell, and didn't keep that symmetry.", "Through its 6 Cl, Cr shares edges with 3 Pu. Through its 6 Cl, Pu shares edges with 3 Cr. That count leaves out Cs.", "Occupations of the d and f shells' natural orbitals, out of 1 for each spin, with U = 1 eV on Cr and 1 eV on Pu: Cr, majority 0.99 × 3, 0.98, 0.27 and minority 0.17, 0.08, 0.05, 0.03 × 2; Pu, majority 1.00, 0.99 × 4, 0.08, 0.06 and minority 0.04 × 2, 0.03, 0.02 × 2, 0.01, 0.00. These 5f orbitals are found without spin–orbit coupling, which would mix them, so the real states are combinations of them.", "The electrons with a U may settle in several states, and this is the lowest that a search found in this cell. The orbitals with a U have less symmetry than the starting structure, and the atoms were free to follow."]}, "run_times": {"relaxation_and_ground_state": ["The learned potential PET-OMat, first guess at the structure, which DFT may not use (9 atoms): 7 s on 4 vCPUs (AMD EPYC).", "r²SCAN+U single point, 21 runs (spin-polarised): from 54 s (9 atoms, 32 k-points, light settings) to 8.9 min (9 atoms, 48 k-points) on 4 vCPUs (Intel Xeon), summing to 47 min.", "r²SCAN+U single point, 4 runs (18 atoms, 18 k-points, spin-polarised, light settings): 17 to 44 s each on 16 vCPUs, summing to 2.0 min.", "r²SCAN+U search for the lowest filling of the orbitals, 3 runs (spin-polarised, light settings): from 79 s (18 atoms, 6 k-points) to 4.2 min (9 atoms, 12 k-points) on 4 vCPUs (Intel Xeon), summing to 7.8 min.", "r²SCAN+U relaxation, 7 runs (spin-polarised): from 1.7 min (9 atoms, 128 k-points, 2 steps) to 5.0 min (9 atoms, 60 k-points, 7 steps) on 16 vCPUs, summing to 22 min.", "r²SCAN+U single point with band energies, 3 runs (18 atoms, spin-polarised): from 96 s (12 k-points, bands at 10 k-points) to 9.5 min (72 k-points, bands at 34 k-points) on 16 vCPUs (Intel Xeon), summing to 13 min.", "r²SCAN+U+SOC single point with band energies (18 atoms, 12 k-points, bands at 10 k-points): 2.0 min on 16 vCPUs (AMD EPYC).", "r²SCAN+U+SOC single point with band energies (18 atoms, 12 k-points, with a search for the band edges over many further k-points): 45 min on 32 vCPUs (Intel Xeon).", "Together these used 38 vCPU-hours."]}}